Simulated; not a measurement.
{"formula": "Ba10Ag4Au", "space_group": "R-3m", "property": "magnetic ground state among collinear orders", "method": {"name": "r²SCAN", "program": "dft", "known_error": "On metals with no moment on V to Ni or in an f shell in our tests, it told rightly whether a magnet has a net moment or is an antiferromagnet in 4 of 7, gave moments to 7 of 18 that have no magnetic order, and made weak magnets' moments several times too large. Its competing phases and elements may have used any of our builds. Put on one zero, their energies agreed within 0.13 meV per atom in nine of ten, but about one magnetic run in fifty ended in another state."}, "notes": ["The moments are spins alone, and a site's is that within a sphere whose radius is about 0.4 of its atom's shortest bond.", "A label such as Ba4 counts that element's sites, in the structure's order.", "The values with spin–orbit coupling rest on a further run, with no atom moved and the spins started along c. All the others leave it out.", "The polarisation is averaged over about 0.1 eV."], "caution": "Some of these results are doubtful; see the notes after them.", "structure": {"cell": {"a": 5.705, "c": 70.502}, "sites": [["Ba", "6c", 0, 0, 0.0478], ["Ba", "6c", 0, 0, 0.1499], ["Ba", "6c", 0, 0, 0.251], ["Ba", "6c", 0, 0, 0.3485], ["Ba", "6c", 0, 0, 0.4494], ["Ag", "6c", 0, 0, 0.2004], ["Ag", "6c", 0, 0, 0.3987], ["Au", "3a", 0, 0, 0]], "relaxed_in": "r²SCAN", "starting_structure": "a calculated one from the Alexandria database"}, "values": {"magnetic_order": "ferromagnetic", "kind_of_order_is_decided_in_this_method": true, "net_moment_μB_per_formula_unit": 0.81, "magnetisation_T": 0.014, "site_moments_μB": {"Ba4": 0.04, "Ag1": 0.05, "Ag2": 0.05, "Au": 0.05}, "spin_polarisation_at_fermi_level_percent": 12, "with_spin_orbit": {"net_spin_moment_μB_per_formula_unit": 1.85}, "without_it_on_the_same_k_points": {"net_spin_moment_μB_per_formula_unit": 2.03}, "list_of_orders": [{"order": "parallel spins", "energy_meV_per_magnetic_atom": -14.0}, {"order": "no moments", "energy_meV_per_magnetic_atom": 0}]}, "ground_state": {"method": "r²SCAN", "program": "dft", "energy_above_hull_meV_per_atom": null}, "notes_on_the_results": {"notes": ["By their coarse meshes of k-points, the list's energies can be several meV off.", "DFT often gives a metal weak moments that the real one lacks, so this one's may not be real.", "This is the lowest state found from 12 collinear starts. The list's distances and energies, per Ag or Au atom, are from rougher runs with fewer k-points, on the structure relaxed from parallel spins. With the two compared states relaxed and with the full k-points, the best other state lies 11.8 meV per Ag or Au atom higher.", "Its states at the Fermi level have no value with spin–orbit coupling, since the ground state and the further runs with it and without it don't all have the same net moment, which may or may not be the coupling's doing."]}}